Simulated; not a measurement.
{"formula": "YPt", "space_group": "Pnma", "property": "Bader charges", "method": {"name": "r²SCAN, with Bader's analysis of the density", "program": "our DFT code", "known_error": "In our tests on over 100 crystals, our DFT code's and VASP's mean charges of an element differed by 0.01 e in the median, and by about 0.3 e at most, in perchlorates, where our DFT code's match a calculation with all the electrons."}, "notes": ["A Bader charge is not an oxidation state: in a salt it's usually smaller, and in an alloy it also counts how the atoms share the space.", "Our own script averages the atoms' charges, and gives any maximum of the density on a bond between two like atoms of a non-metal or metalloid to those atoms.", "Electrons between the atoms, as in an electride, count as an atom's unless the density has a maximum there.", "The values leave out spin–orbit coupling."], "structure": {"cell": {"a": 7.08, "b": 4.489, "c": 5.554}, "sites": [["Y", "4c", 0.1823, 0.25, 0.1407], ["Pt", "4c", 0.0433, 0.25, 0.6536]], "relaxed_in": "r²SCAN", "starting_structure": "a calculated one from the Materials Project"}, "values": {"mean_charges_e": {"Y": 1.74, "Pt": -1.74}, "mean_basin_volumes_Å3": {"Y": 15.1, "Pt": 29.0}}, "ground_state": {"method": "r²SCAN", "program": "our DFT code", "energy_above_hull_meV_per_atom": 0, "magnetic_order": "none"}, "run_times": {"this_property": ["Our DFT code, r²SCAN single point with Bader charges (8 atoms, 480 k-points): 26 s on 4 vCPUs (AMD EPYC)."]}}